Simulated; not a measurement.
{"formula": "Sc6Zr2N", "space_group": "C2/c", "property": "electric field gradients and quadrupole couplings", "method": {"name": "r²SCAN", "program": "dft", "known_error": "In our tests on 74 crystals, none a known magnet or with a U, 83 quadrupole couplings lay typically 10% from the measured ones, but small ones can be far off, and in four salts with nearly degenerate d orbitals Fe's Mössbauer splittings were mostly 1.6 to 3 times too large."}, "notes": ["The gradients are for atoms at rest. Vzz is the tensor's principal value of largest size. A coupling is the size of eQVzz/h, for the isotope's tabulated quadrupole moment Q (Stone, IAEA, INDC(NDS)-0833, 2021). A site's number counts its element's sites in the structure's order.", "The gradients are those of the magnetic state, whose order, uneven filling of the orbitals or slight distortion can give a site a gradient or an asymmetry that the structure's symmetry forbids. Where it makes a site's atoms differ, the largest is given. An NQR line leaves out the hyperfine field of that order, which would split it."], "caution": "Some of these results are doubtful; see the notes after them.", "values": {"sites": {"Sc1": {"Vzz_1e21_V_per_m2": 3.73, "asymmetry": 0.4, "Vzz_axis": "at 88° to its shortest bond (to N)", "isotope": "45Sc", "quadrupole_coupling_size_MHz": 19.8, "highest_NQR_line_MHz": 4.18}, "Sc2": {"Vzz_1e21_V_per_m2": -4.1, "asymmetry": 0.23, "Vzz_axis": "towards a neighbouring N", "isotope": "45Sc", "quadrupole_coupling_size_MHz": 21.8, "highest_NQR_line_MHz": 4.65}, "Sc3": {"Vzz_1e21_V_per_m2": -0.96, "asymmetry": 0.54, "Vzz_axis": "at 73° to its shortest bond (to Sc)", "isotope": "45Sc", "quadrupole_coupling_size_MHz": 5.12, "highest_NQR_line_MHz": 1.06}, "Zr": {"Vzz_1e21_V_per_m2": -1.7, "asymmetry": 0.96, "isotope": "91Zr", "quadrupole_coupling_size_MHz": 7.25, "highest_NQR_line_MHz": 1.93}, "N": {"Vzz_1e21_V_per_m2": -0.34, "asymmetry": 0.92, "isotope": "14N", "quadrupole_coupling_size_MHz": 0.166, "highest_NQR_line_MHz": 0.163}}}, "structure": {"cell": {"a": 10.59, "b": 13.052, "c": 5.646, "beta": 90.36}, "sites": [["Sc", "8f", 0.1194, 0.0566, 0.4278], ["Sc", "8f", 0.1241, 0.1835, 0.9138], ["Sc", "8f", 0.1222, 0.3156, 0.4111], ["Zr", "8f", 0.1177, 0.4386, 0.9101], ["N", "4e", 0, 0.9372, 0.25]], "relaxed_in": "r²SCAN", "starting_structure": "a calculated one from the Alexandria database"}, "ground_state": {"method": "r²SCAN", "program": "dft", "energy_above_hull_meV_per_atom": 57, "magnetic_order": "ferromagnetic"}, "notes_on_the_results": {"notes": ["At Zr and N, a coarser mesh of k-points may change the gradient by up to a quarter, or by 0.04 × 10²¹ V/m² where it is small.", "Where the asymmetry is near 1, Vzz's sign and axis say little.", "The remaining notes are on the crystal's structure and ground state.", "DFT often gives a metal weak moments that the real one lacks, so this one's may not be real."]}, "run_times": {"this_property": ["r²SCAN single point with electric field gradients, with its SCF unconverged (18 atoms, 504 k-points, spin-polarised): 8.8 min on 16 vCPUs (AMD EPYC).", "r²SCAN single point with electric field gradients, 2 runs (18 atoms, spin-polarised): 3.1 min (504 k-points) and 32 min (240 k-points) on 16 vCPUs (AMD EPYC).", "Together these used 12 vCPU-hours."]}}